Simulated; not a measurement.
{"material": "amorphous SiO₂/largely crystalline HfO₂ with an oxide layer of 75% Al and 25% Nb", "family": "dipole layers between amorphous silica and largely crystalline hafnia", "design": {"dopant": "Nb", "codopant": "Al", "share": 75}, "added_cations_1e14_per_cm2": {"Al": 5.44, "Nb": 1.81}, "method": "Learned potentials made this structure. NEP89 quenched the two films, and PET-MAD relaxed them, and then, with every mass set to 25 u, melted the middle of the stack at 5000 K, held it at 3200 K for 4.5 ps, cooled it to 1400 K in 9 ps and then to 100 K, and relaxed it. r²SCAN at 500 eV (PAW, Γ point, dipole correction) then relaxed it for up to 12 steps, towards 0.12 eV/Å. Atoms tagged 0 stayed where the potentials put them, and those tagged 2 moved as one body. The undoped stacks' and crystalline oxides' values were calculated beforehand in the DFT code, with the same PAW files. A threshold shift is the vacuum step of a blank, which is the same stack with a layer of HfO₂, less this stack's.", "check_against_measurements": "This method missed its check: for six elements, differences between mean shifts were 0.32 V off, where 0.25 was allowed and predicting no change gives 0.44. That supports a large change's direction, and not its size. The other quantities are unchecked. Measured with Al alone, in other stacks: +40 mV for each 10¹⁴/cm² (Suarez-Segovia et al., IEEE Electron Device Letters), and +0.12 V for 0.56 nm of its oxide (Zheng et al., IEEE Transactions on Electron Devices, 2022). No measured shift was compared for Nb.", "limits": "There is no silicon channel, gate metal or fixed charge, and the layer was put at the interface by hand. The potentials have no explicit long-range electrostatics. PET-MAD's energies favour large dipoles more than r²SCAN's do, so it probably exaggerates differences between layers. The slab's free faces can set its gap. The melt's height is fixed by an assumed volume for each oxide, which the added thickness mostly repeats.", "note": "This is one small glass. Its step scatters from glass to glass by 0.6 to 1.2 V, depending on the layer, so only the mean of many is a prediction. A state's shares are as the DFT code divides it among the atoms, and another division would give other shares.", "zero_of_the_shifts": "The blank only adds HfO₂ to HfO₂, which should shift nothing, yet its vacuum step lies 0.26 ± 0.05 V from that of the stack with no layer, for an unknown cause. So the zero of these shifts is unsure by about that much, and those from the blank were mostly more negative than the measured ones.", "threshold_shift_of_all_cells_V": {"mean": 0.291, "standard_error": 0.074, "cells": 128, "mean_from_the_stack_with_no_layer": 0.556}, "r2SCAN": {"vacuum_step_hafnia_less_silica_eV": -0.681, "slab_gap_eV": 3.286, "highest_filled_state_shares": {"Si": 0.0, "O": 0.95, "Hf": 0.04, "Al": 0.0, "Nb": 0.0}, "lowest_empty_state_shares": {"Si": 0.0, "O": 0.3, "Hf": 0.05, "Al": 0.02, "Nb": 0.63}, "threshold_shift_V": -0.862, "largest_force_left_eV_per_angstrom": 0.11, "dopants": {"Al": {"effective_coordination_number": 3.93, "oxygen_bond_angstrom": 1.769, "share_of_its_oxygens_on_Si": 0.22, "share_of_its_oxygens_on_Hf": 0.72}, "Nb": {"effective_coordination_number": 5.07, "oxygen_bond_angstrom": 1.956, "share_of_its_oxygens_on_Si": 0.1, "share_of_its_oxygens_on_Hf": 0.8}}, "Si_O_Si_bridges": 43, "oxygens_on_one_Si": 10, "O_O_bonds": 0}, "structure_from_the_learned_potentials": {"cell_angstrom": [10.5, 10.5, 28.0], "elements": "Si O Si Si Si O O O O Si O O Si O O O O O Si O O Si O O Si Si O Si O Si O O O O Si O O Si O Si O O O Si Si O Si Si Si O Si O O O Si O O O O O O O O Si O O O O O Si O O Hf O Hf O O O O O O Hf O O O Hf Hf O Hf O O Hf Hf Hf O O Hf O Hf O O Hf Hf Hf O Hf O O O Hf O O Hf Hf Hf O O O O O O Hf O O Hf O O O O O O O O O O Hf O O Hf Hf O O O O Al O O O Al O Al O O O Al O Al Nb O O O O O Al O Nb", "tags": "0000100111000100000111001101100111011011100001101100001110011011110010002212121222122121222221112111211221222211221221211221112222211111121111111111111111111111111111", "positions_angstrom": [[8.664, 9.329, 6.087], [10.185, 8.838, 6.026], [7.684, 6.596, 5.94], [7.259, 2.282, 8.366], [9.004, 8.696, 11.02], [2.057, 10.131, 6.008], [5.978, 1.662, 7.572], [1.031, 4.09, 12.203], [4.74, 7.808, 11.816], [2.822, 2.382, 8.936], [9.453, 3.037, 5.093], [3.985, 9.291, 7.483], [4.941, 5.082, 6.113], [10.288, 0.227, 9.094], [10.035, 4.465, 7.342], [1.264, 8.725, 8.072], [8.048, 9.364, 7.607], [1.68, 3.224, 8.139], [7.469, 8.053, 8.406], [6.385, 9.939, 12.238], [3.563, 7.42, 9.542], [2.411, 0.556, 11.333], [6.226, 5.941, 5.597], [8.746, 0.332, 5.476], [5.218, 4.441, 9.101], [3.954, 6.639, 10.953], [8.416, 2.32, 7.25], [9.341, 1.045, 10.133], [4.139, 3.255, 9.146], [5.539, 1.998, 6.026], [4.389, 0.881, 5.756], [8.992, 4.374, 11.655], [10.382, 8.37, 10.246], [7.879, 1.434, 9.584], [3.386, 0.126, 6.797], [2.534, 1.901, 10.467], [0.404, 4.822, 9.786], [2.026, 5.938, 5.96], [8.962, 10.396, 11.303], [5.027, 9.407, 11.55], [6.693, 3.709, 8.997], [6.88, 1.986, 5.104], [7.811, 8.13, 5.339], [4.512, 8.522, 8.784], [0.859, 4.606, 8.256], [1.457, 0.857, 12.609], [7.724, 5.779, 18.368], [1.22, 8.806, 6.45], [10.391, 3.922, 11.044], [4.934, 5.406, 10.412], [9.922, 4.499, 5.713], [8.8, 5.603, 5.318], [1.813, 5.718, 7.561], [5.887, 7.891, 8.266], [1.797, 5.275, 13.036], [10.19, 2.332, 10.612], [4.947, 9.619, 9.938], [4.932, 5.23, 7.717], [3.539, 5.602, 5.495], [1.972, 9.891, 10.316], [8.515, 7.242, 18.349], [0.9, 5.006, 5.197], [3.758, 10.406, 12.091], [0.744, 9.43, 9.395], [7.843, 8.203, 9.99], [9.076, 8.106, 12.496], [4.967, 3.49, 5.802], [1.839, 7.519, 5.707], [3.392, 3.026, 16.669], [8.409, 1.913, 5.679], [7.998, 6.759, 7.554], [3.024, 1.074, 8.041], [6.294, 5.148, 21.381], [7.406, 3.398, 21.091], [7.04, 3.968, 15.798], [10.127, 10.395, 20.893], [2.677, 4.649, 14.201], [7.736, 1.648, 22.905], [6.249, 0.994, 14.55], [4.928, 1.645, 22.857], [10.126, 3.39, 20.889], [3.63, 10.395, 22.48], [3.79, 1.96, 13.895], [2.158, 10.394, 21.088], [7.408, 10.4, 21.091], [4.594, 10.357, 18.771], [1.042, 1.645, 21.37], [3.894, 5.25, 18.547], [1.044, 8.645, 21.372], [2.486, 8.646, 22.902], [2.485, 1.648, 22.896], [8.882, 3.395, 22.478], [1.044, 5.144, 21.371], [7.808, 0.293, 13.418], [5.978, 1.479, 19.268], [7.433, 5.654, 16.764], [6.295, 8.649, 21.379], [5.891, 8.766, 19.339], [0.044, 6.524, 18.502], [6.965, 2.51, 12.734], [4.878, 10.398, 20.897], [9.891, 0.035, 18.846], [10.204, 3.402, 18.649], [8.881, 10.397, 22.48], [7.738, 5.146, 22.907], [10.495, 8.265, 13.958], [10.18, 1.646, 22.849], [4.928, 5.146, 22.855], [2.156, 6.895, 21.089], [6.292, 1.648, 21.38], [1.56, 1.061, 15.096], [5.835, 7.661, 17.013], [3.63, 6.894, 22.481], [3.628, 3.395, 22.48], [7.244, 1.394, 17.648], [10.125, 6.894, 20.889], [4.928, 8.645, 22.852], [9.733, 10.161, 14.122], [2.485, 5.145, 22.901], [0.819, 1.624, 19.228], [6.346, 5.601, 19.182], [8.884, 6.895, 22.48], [7.738, 8.651, 22.906], [8.566, 4.581, 14.451], [4.818, 7.053, 18.698], [3.172, 10.341, 17.08], [4.877, 6.895, 20.896], [10.18, 5.143, 22.846], [4.877, 3.395, 20.897], [2.157, 3.397, 21.084], [10.18, 8.64, 22.848], [3.368, 8.548, 18.729], [0.548, 8.651, 19.077], [0.624, 10.432, 17.31], [8.313, 9.948, 17.653], [7.696, 8.221, 16.639], [1.591, 8.9, 15.444], [7.406, 6.899, 21.096], [1.992, 1.615, 17.278], [4.482, 3.386, 18.617], [0.949, 4.957, 19.284], [8.807, 1.785, 18.837], [3.418, 1.67, 18.85], [8.783, 4.802, 19.026], [5.667, 10.071, 15.395], [1.713, 8.883, 13.062], [8.06, 2.342, 16.11], [7.228, 9.31, 14.975], [9.796, 5.672, 15.246], [0.572, 6.142, 13.87], [3.588, 3.401, 14.957], [5.756, 0.071, 17.072], [6.115, 3.255, 17.469], [4.244, 9.461, 14.637], [0.233, 1.144, 13.9], [10.148, 5.324, 16.912], [5.489, 2.285, 13.648], [2.599, 10.124, 14.165], [2.722, 6.098, 11.908], [5.386, 3.775, 14.68], [9.311, 1.991, 13.415], [1.564, 7.082, 17.313], [9.275, 7.412, 15.417], [8.434, 3.477, 13.016], [0.498, 2.831, 16.97], [1.863, 8.9, 17.44]]}, "structure_after_r2SCAN": {"cell_angstrom": [10.5, 10.5, 28.0], "elements": "Si O Si Si Si O O O O Si O O Si O O O O O Si O O Si O O Si Si O Si O Si O O O O Si O O Si O Si O O O Si Si O Si Si Si O Si O O O Si O O O O O O O O Si O O O O O Si O O Hf O Hf O O O O O O Hf O O O Hf Hf O Hf O O Hf Hf Hf O O Hf O Hf O O Hf Hf Hf O Hf O O O Hf O O Hf Hf Hf O O O O O O Hf O O Hf O O O O O O O O O O Hf O O Hf Hf O O O O Al O O O Al O Al O O O Al O Al Nb O O O O O Al O Nb", "tags": "0000100111000100000111001101100111011011100001101100001110011011110010002212121222122121222221112111211221222211221221211221112222211111121111111111111111111111111111", "positions_angstrom": [[8.664, 9.329, 6.087], [10.185, 8.838, 6.026], [7.684, 6.596, 5.94], [7.259, 2.282, 8.366], [9.017, 8.661, 10.993], [2.057, 10.131, 6.008], [5.978, 1.662, 7.572], [1.025, 4.005, 12.134], [4.736, 7.774, 11.781], [2.834, 2.389, 8.927], [9.453, 3.037, 5.093], [3.985, 9.291, 7.483], [4.941, 5.082, 6.113], [10.25, 0.177, 9.04], [10.035, 4.465, 7.342], [1.264, 8.725, 8.072], [8.048, 9.364, 7.607], [1.68, 3.224, 8.139], [7.469, 8.053, 8.406], [6.402, 9.877, 12.177], [3.559, 7.409, 9.518], [2.426, 0.547, 11.288], [6.226, 5.941, 5.597], [8.746, 0.332, 5.476], [5.234, 4.437, 9.087], [3.957, 6.613, 10.917], [8.416, 2.32, 7.25], [9.336, 1.008, 10.09], [4.16, 3.247, 9.127], [5.539, 1.998, 6.026], [4.389, 0.881, 5.756], [8.959, 4.27, 11.553], [10.403, 8.339, 10.236], [7.867, 1.417, 9.576], [3.386, 0.126, 6.797], [2.561, 1.913, 10.459], [0.397, 4.827, 9.774], [2.026, 5.938, 5.96], [8.975, 10.356, 11.26], [5.037, 9.367, 11.518], [6.71, 3.714, 8.981], [6.88, 1.986, 5.104], [7.811, 8.13, 5.339], [4.512, 8.522, 8.784], [0.859, 4.606, 8.256], [1.454, 0.784, 12.546], [7.784, 5.589, 18.205], [1.22, 8.806, 6.45], [10.384, 3.866, 10.983], [4.964, 5.406, 10.385], [9.922, 4.499, 5.713], [8.8, 5.603, 5.318], [1.813, 5.718, 7.561], [5.887, 7.891, 8.266], [1.82, 5.176, 12.956], [10.222, 2.286, 10.514], [4.958, 9.615, 9.915], [4.932, 5.23, 7.717], [3.539, 5.602, 5.495], [1.982, 9.913, 10.246], [8.566, 7.049, 18.182], [0.9, 5.006, 5.197], [3.756, 10.35, 12.024], [0.735, 9.418, 9.385], [7.853, 8.17, 9.976], [9.054, 8.059, 12.456], [4.967, 3.49, 5.802], [1.839, 7.519, 5.707], [3.446, 2.818, 16.538], [8.409, 1.913, 5.679], [7.998, 6.759, 7.554], [3.024, 1.074, 8.041], [6.354, 4.901, 21.174], [7.466, 3.151, 20.884], [7.076, 3.796, 15.653], [10.187, 10.149, 20.686], [2.708, 4.51, 14.091], [7.797, 1.402, 22.698], [6.248, 0.826, 14.492], [4.988, 1.398, 22.65], [10.186, 3.144, 20.682], [3.69, 10.148, 22.273], [3.805, 1.809, 13.788], [2.218, 10.148, 20.881], [7.468, 10.153, 20.884], [4.651, 10.114, 18.59], [1.103, 1.398, 21.163], [3.938, 5.001, 18.389], [1.104, 8.398, 21.166], [2.546, 8.399, 22.696], [2.545, 1.401, 22.689], [8.942, 3.148, 22.271], [1.104, 4.897, 21.164], [7.852, 0.19, 13.368], [6.043, 1.242, 19.063], [7.475, 5.484, 16.603], [6.355, 8.402, 21.172], [5.957, 8.509, 19.124], [0.098, 6.299, 18.318], [6.994, 2.328, 12.67], [4.938, 10.151, 20.69], [9.928, -0.196, 18.654], [10.238, 3.173, 18.457], [8.942, 10.151, 22.273], [7.799, 4.899, 22.7], [10.525, 8.169, 13.888], [10.24, 1.399, 22.642], [4.989, 4.9, 22.649], [2.216, 6.648, 20.882], [6.352, 1.402, 21.173], [1.613, 0.894, 14.996], [5.803, 7.437, 16.784], [3.691, 6.647, 22.274], [3.688, 3.148, 22.273], [7.293, 1.176, 17.437], [10.185, 6.647, 20.682], [4.988, 8.398, 22.646], [9.771, 10.065, 14.086], [2.545, 4.898, 22.695], [0.865, 1.393, 19.028], [6.398, 5.389, 18.988], [8.944, 6.649, 22.274], [7.798, 8.405, 22.7], [8.579, 4.456, 14.306], [4.84, 6.802, 18.499], [3.222, 10.115, 16.889], [4.937, 6.649, 20.689], [10.24, 4.896, 22.639], [4.937, 3.149, 20.691], [2.217, 3.15, 20.878], [10.24, 8.394, 22.642], [3.413, 8.317, 18.56], [0.607, 8.419, 18.889], [0.669, 10.2, 17.133], [8.359, 9.734, 17.47], [7.68, 8.014, 16.498], [1.625, 8.723, 15.278], [7.466, 6.652, 20.89], [2.04, 1.394, 17.138], [4.54, 3.14, 18.449], [0.999, 4.721, 19.075], [8.854, 1.558, 18.622], [3.477, 1.42, 18.695], [8.845, 4.604, 18.841], [5.687, 9.841, 15.239], [1.699, 8.8, 12.901], [8.12, 2.169, 15.919], [7.266, 9.133, 14.828], [9.804, 5.535, 15.09], [0.6, 6.041, 13.763], [3.611, 3.253, 14.843], [5.812, -0.186, 16.911], [6.185, 3.048, 17.309], [4.273, 9.274, 14.443], [0.256, 1.044, 13.851], [10.191, 5.13, 16.723], [5.506, 2.106, 13.57], [2.624, 9.977, 14.041], [2.735, 6.019, 11.839], [5.405, 3.616, 14.564], [9.36, 1.889, 13.307], [1.621, 6.865, 17.103], [9.299, 7.264, 15.3], [8.44, 3.339, 12.905], [0.559, 2.619, 16.785], [1.913, 8.673, 17.278]]}, "run_times": ["melt and quench of 2 cells with the learned potential PET-MAD, 64 runs (166 atoms): 2,433 to 7,485 s each on 4 vCPUs (AMD EPYC, Intel Xeon).", "r²SCAN relaxation, 128 runs (166 atoms): 93 to 1,123 s each on 16 vCPUs (AMD EPYC, Intel Xeon).", "HSE06 single point, 4 runs (166 atoms): 483 to 681 s each on 16 vCPUs (AMD EPYC)."]}